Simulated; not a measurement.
{"formula": "K4CuNi3F12", "space_group": "Im-3m", "property": "relaxed structure and formation energy", "method": {"name": "r²SCAN+U (U = 2.4 eV on Ni)", "program": "dft", "known_error": "On oxides and halides with a U in our tests, it missed measured formation enthalpies by 0.03 eV per atom and volumes by 1% on average. Its competing phases and elements may have used any of our builds. Put on one zero, their energies agreed within 0.13 meV per atom in nine of ten, but about one magnetic run in fifty ended in another state."}, "notes": ["A learned potential took the relaxation's first steps, and DFT finished it. No distortion of lower symmetry was looked for, except any that an order of spins or orbitals brings, so the crystal may be unstable against one.", "The hull is built from a list of measured and predicted phases of these elements, in the same method. Most of those were relaxed by a learned potential and then loosely by DFT, which in a few left the potential's cell as it was.", "The energies of the metals with a U, and of O₂, F₂ and Cl₂, each have a shift that is fitted to measured formation enthalpies.", "In our tests on fluorides of Cr and Co, the method favoured the metal's higher valence by about 0.2 eV per metal atom, which bears on the energy above the hull.", "A label such as F1 counts that element's sites, in the structure's order.", "The formation energy is relative to bcc K, fcc Cu, Ni's fitted energy and F₂'s fitted energy.", "Our list of phases has no other structure of this formula, so none was compared.", "r²SCAN+U can choose the wrong magnetic order, or give one to a crystal that really has none."], "caution": "Some of these results are doubtful; see the notes after them.", "structure": {"cell": {"a": 8.032}, "sites": [["K", "8c", 0.25, 0.25, 0.25], ["Cu", "2a", 0, 0, 0], ["Ni", "6b", 0, 0.5, 0.5], ["F", "12d", 0.25, 0, 0.5], ["F", "12e", 0.2508, 0, 0]], "relaxed_in": "r²SCAN+U (U = 2.4 eV on Ni)", "before_relaxation": {"source": "a calculated one from the Alexandria database", "space_group": "Im-3m", "cell": {"a": 8.145}, "sites": [["K", "8c", 0.25, 0.25, 0.25], ["Cu", "2a", 0, 0, 0], ["Ni", "6b", 0, 0.5, 0.5], ["F", "12d", 0.25, 0, 0.5], ["F", "12e", 0.2507, 0, 0]]}}, "values": {"formation_energy_eV_per_atom": -2.594, "energy_above_hull_meV_per_atom": 13, "band_gap_eV": 0.95, "density_g_per_cm3": 4.0, "volume_Å3_per_atom": 12.95, "magnetic_order": "ferrimagnetic", "kind_of_order_is_decided_in_this_method": true, "net_moment_μB_per_formula_unit": 1.0, "dimensions_of_bonding": 3, "is_polar": false, "nearest_neighbours_Å": {"Ni–F": 2.0, "Cu–F": 2.01, "K–F": 2.84}, "neighbours": {"K": "12 F at 2.84 Å [KF₁₂ cuboctahedron]", "Cu": "6 F at 2.01 Å [CuF₆ octahedron]", "Ni": "6 F (2 at 2.00 and 4 at 2.01 Å) [NiF₆ octahedron]", "F1": "2 Ni at 2.01 Å (180° apart) and 4 K at 2.84 Å", "F2": "1 Ni at 2.00 Å, 1 Cu at 2.01 Å (Ni–F–Cu 180°) and 4 K at 2.84 Å"}, "shortest_distances_of_other_pairs_Å": {"K–Cu": 3.48, "K–Ni": 3.48}, "lowest_mixture_of_other_formulas": [{"formula": "KNiF3", "space_group": "Pm-3m", "share_of_atoms": 0.75, "formation_energy_eV_per_atom": -2.675, "structure_is_from": "the Materials Project"}, {"formula": "KCuF3", "space_group": "I4/mcm", "share_of_atoms": 0.25, "formation_energy_eV_per_atom": -2.403, "structure_is_from": "the Materials Project"}], "energy_above_that_mixture_meV_per_atom": 13}, "notes_on_the_results": {"notes": ["Through its 6 F, Cu shares corners with 6 Ni. Through its 6 F, Ni shares corners with 2 Cu and 4 Ni (Ni–F–Ni 180°). That count leaves out K.", "In its magnetic order, a distortion strains the crystal by up to 2.0% and shifts atoms by up to 0.08 Å, which is averaged out in the structure that is given. Before that averaging, Cu has 6 F (4 at 1.95 and 2 at 2.14 Å); 1/3 of Ni has 6 F (2 at 1.96 and 4 at 2.01 Å) and 2/3 has 6 F (2 at 1.96, 2 at 2.02 and 2 at 2.05 Å).", "Occupations of the d shells' natural orbitals, out of 1 for each spin, with U = 2.4 eV on Ni: Ni, majority 1.00 × 4, 0.99 and minority 1.00 × 3, 0.12, 0.09.", "Whether the band gap is direct is left open, since the calculated cell is nearly 4 copies of a smaller one, whose bands it folds together.", "The crystal has moments on Cu, which has no U, and in our tests on such compounds the gap in r²SCAN+U was typically a third of HSE06's."]}, "run_times": {"relaxation_and_ground_state": ["The learned potential PET-OMat, first guess at the structure, which DFT may not use (20 atoms): 10 s on 4 vCPUs (AMD EPYC).", "r²SCAN+U single point, 2 runs (20 atoms, 32 k-points, spin-polarised): 40 to 51 s each on 4 vCPUs (Intel Xeon).", "r²SCAN+U single point (40 atoms, 54 k-points, spin-polarised, light settings): 14 s on 16 vCPUs (Intel Xeon).", "r²SCAN+U search for the lowest filling of the orbitals (20 atoms, 3×3×3 k-mesh, spin-polarised, light settings): 91 s on 4 vCPUs (Intel Xeon).", "r²SCAN+U relaxation, 6 runs (spin-polarised): from 15 s (20 atoms, 5×5×5 k-mesh, 6 steps) to 29 s (40 atoms, 54 k-points, 7 steps) on 16 vCPUs (Intel Xeon), summing to 2.1 min.", "r²SCAN+U single point, 15 runs (20 atoms, light settings): from 9 s (5×5×5 k-mesh) to 33 s (5×5×5 k-mesh, spin-polarised) on 4 vCPUs (Intel Xeon), summing to 6.0 min.", "r²SCAN+U single point, 10 runs (spin-polarised): from 10 s (20 atoms, 4×4×4 k-mesh, light settings) to 41 s (40 atoms, 108 k-points) on 16 vCPUs (Intel Xeon), summing to 2.9 min.", "r²SCAN+U single point with band energies, 2 runs (20 atoms, 6×6×6 k-mesh, spin-polarised): 20 s (bands at 13 k-points) and 33 s (bands at 60 k-points) on 16 vCPUs (Intel Xeon).", "Together these used 2.2 vCPU-hours."]}}